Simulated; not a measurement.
{"formula": "Ca2SnO2S2", "space_group": "C2/m", "property": "orbital make-up of the electronic states", "method": {"name": "r²SCAN, with Löwdin's projections of the states", "program": "our DFT code", "known_error": "In our tests on 61 crystals, our DFT code and VASP agreed within 0.05 eV on a centre and 1 point on a share nine times in ten, but another choice of orbitals often changes a share by 10 to 60% of itself, and typically moves a centre by 0.1 eV, or by 0.3 for an early metal's d and 0.7 for a metal's p."}, "notes": ["Our DFT code projects the states on free atoms' orbitals, made orthogonal by Löwdin's method, and our own script averages over energy, so counts and shares are approximate.", "A shell's centre is the mean energy of the middle 80% of its filled states, over all its element's atoms, and its marks are the means around their 10% and 90% points. Its count includes its share of the bonds, so a formally empty shell has one too.", "Energies are from the valence-band top, and states are counted down to −12 eV, or −17 for Sn 5s. A shell may have gaps between its marks, so its centre is a mean and needn't be a level. Weight in a distant band can pull a mark far out, and the centre too.", "The shares of the highest filled and the lowest empty state are means over any states that are degenerate with them. Those within 0.3 eV can differ, since a flatter band nearby can outweigh that state.", "The rest of the states lies in shells that aren't named, such as most elements' outer s, or in no orbital, as between the atoms. Most metals' empty p shells aren't projected on, so their neighbours' counts and shares take in part of that weight.", "The empty d shell of Ca is projected on for the shares, and not for the counts.", "The d shell of Ca is wide enough to take in part of the neighbours' states, so its weight in the filled states can be too high.", "These states are calculated without spin–orbit coupling, which would split Sn 5p.", "The remaining notes are on the crystal's structure and ground state.", "The gap in r²SCAN is typically 20 to 30% too narrow, by our tests."], "caution": "Some of these results are doubtful; see the notes after them.", "structure": {"cell": {"a": 11.977, "b": 3.708, "c": 6.76, "beta": 122.36}, "sites": [["Ca", "4i", 0.1956, 0, 0.7405], ["Sn", "2a", 0, 0, 0], ["O", "4i", 0.1849, 0, 0.0724], ["S", "4i", 0.436, 0, 0.6849]], "relaxed_in": "r²SCAN", "starting_structure": "a calculated one from the Alexandria database"}, "values": {"filled_shells": {"Sn 5s": {"electrons_per_atom": 1.0, "centre_eV": -7.52, "lower_mark_eV": -15.4, "upper_mark_eV": -5.8}, "Sn 5p": {"electrons_per_atom": 1.5, "centre_eV": -5.0, "lower_mark_eV": -11.7, "upper_mark_eV": -2.1}, "O 2p": {"electrons_per_atom": 5.2, "centre_eV": -2.16, "lower_mark_eV": -4.1, "upper_mark_eV": -0.8}, "S 3p": {"electrons_per_atom": 5.0, "centre_eV": -1.49, "lower_mark_eV": -4.1, "upper_mark_eV": -0.3}}, "shares_within_0.3_eV_of_the_valence_band_top_percent": {"S 3p": 76, "O 2p": 18, "Ca 3d": 4, "the rest": 2}, "shares_within_0.3_eV_of_the_conduction_band_bottom_percent": {"Sn 5s": 38, "O 2p": 21, "Ca 3d": 13, "S 3p": 12, "Sn 5p": 1, "the rest": 15}, "shares_of_the_highest_filled_state_percent": {"S 3p": 83, "O 2p": 13, "Ca 3d": 3, "the rest": 2}, "shares_of_the_lowest_empty_state_percent": {"Sn 5s": 39, "O 2p": 24, "Ca 3d": 10, "S 3p": 10, "the rest": 18}}, "ground_state": {"method": "r²SCAN", "program": "our DFT code", "energy_above_hull_meV_per_atom": 64, "magnetic_order": "none"}, "notes_on_the_results": {"notes": ["What a shell has below the lowest energy that is counted, as in the 2s bands of N, O and F, is left out, so its count can be short. That limit may run through a band here, so the marks and centres of Sn 5p may depend on it."]}, "run_times": {"this_property": ["Our DFT code, r²SCAN single point with density of states, 2 runs (7 atoms, 8×8×8 k-mesh, 17×17×17 k-mesh for the density of states): 32 to 34 s each on 16 vCPUs (AMD EPYC).", "Of these, the runs added for the analysis of the shells (methods run: r²SCAN) used 8.5 vCPU-minutes.", "Of these, the runs added for the analysis of the band edges (methods run: r²SCAN) used 9.1 vCPU-minutes.", "A calculation may also rest on runs that weren't added for it."]}}